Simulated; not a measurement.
{"formula": "Sr2Sn", "space_group": "Pnma", "property": "lattice thermal conductivity", "of": {"temperature_K": 600}, "method": {"name": "the phonons' Boltzmann equation with three-phonon, four-phonon and isotope scattering, and wave-like tunnelling between branches, on forces from r²SCAN", "program": "The DFT code, phono3py 4.13 and FourPhonon 1.3, with our own scripts for the force constants", "known_error": "In our test of r²SCAN near 300 K on 7 crystals with such strongly damped phonons, it was typically a factor of 1.4 from the measured value, and mostly too low."}, "notes": ["The conductivity is a mean over directions, for the perfect lattice as it is at 0 K, whether or not that survives to this temperature.", "The force constants were fitted to the forces in 118 randomly displaced supercells, with Born charges found by perturbation theory with r²SCAN.", "The strongest bonds set the cubic forces' share, which says little of a loosely held atom.", "The carriers' medians are weighted by the heat that each mode carries, and that of the free path needn't be the product of the other two. These medians follow whichever modes still carry the heat, so more scattering can raise them.", "Branches are counted from the lowest at each wavevector.", "The phonons' mesh has 637 wavevectors, and a listed mode's share of the heat is that of all its equivalent wavevectors together. The modes nearest Γ also stand for the longer waves that the mesh misses, so their shares, and those of the lowest frequencies, depend on the mesh. The four-phonon rates are sampled at random, so the lifetime and share of a mode that is scattered mostly that way can be far off.", "Tunnelling between branches is in the conductivity, and is left out of the shares of the heat and of the medians.", "The grains' walls are taken to scatter every phonon.", "An element's sites are numbered in the order in which the structure lists them.", "Wavevectors q are in the reciprocal axes of the conventional cell.", "The values leave out spin–orbit coupling."], "caution": "Some of these results are doubtful; see the notes after them.", "values": {"conductivity_W_per_m_K": 0.59, "conductivity_by_axis_W_per_m_K": {"a": 0.58, "b": 0.59, "c": 0.6}, "isotopically_pure_conductivity_W_per_m_K": 0.59, "conductivity_in_100_nm_grains_W_per_m_K": 0.53, "frequency_below_which_heat_is_carried_in_100_nm_grains_cm-1": {"50%": 37, "90%": 92}, "percent_of_heat_by_the_lowest_three_branches_in_100_nm_grains": 58, "lattice_thermal_diffusivity_mm2_per_s": 0.55, "isochoric_heat_capacity_MJ_per_m3_K": 1.08, "heat_carriers": {"median_free_path_nm": 5.6, "median_speed_km_per_s": 1.6, "median_lifetime_ps": 3.3, "percent_of_heat_capacity_that_carries_half_the_heat": 1.6}, "frequency_below_which_heat_is_carried_cm-1": {"50%": 33, "90%": 89}, "percent_of_heat_by_frequency_cm-1": {"0 to 20": 26, "20 to 40": 33, "40 to 60": 18, "60 to 80": 9, "80 to 100": 8, "100 to 120": 3, "over 120": 3}, "percent_of_heat_by_branch": {"1": 18, "2": 20, "3": 26, "4": 5, "5": 5, "6": 2, "7 to 36": 24}, "modes_that_carry_the_most_heat": [{"branch": 3, "at": "q = (0, 0, 1/7)", "equivalent_wavevectors": 2, "frequency_cm-1": 16, "speed_km_per_s": 3.4, "lifetime_ps": 27, "percent_of_heat": 3.5}, {"branch": 3, "at": "q = (0, 1/13, 0)", "equivalent_wavevectors": 2, "frequency_cm-1": 16, "speed_km_per_s": 3.4, "lifetime_ps": 23, "percent_of_heat": 2.9}, {"branch": 3, "at": "q = (1/7, 1/13, 1/7)", "equivalent_wavevectors": 8, "frequency_cm-1": 30, "speed_km_per_s": 3.2, "lifetime_ps": 5.2, "percent_of_heat": 2.0}, {"branch": 3, "at": "q = (1/7, 0, 1/7)", "equivalent_wavevectors": 4, "frequency_cm-1": 23, "speed_km_per_s": 3.0, "lifetime_ps": 9.8, "percent_of_heat": 2.0}, {"branch": 3, "at": "q = (0, 1/13, 1/7)", "equivalent_wavevectors": 4, "frequency_cm-1": 23, "speed_km_per_s": 3.3, "lifetime_ps": 8.6, "percent_of_heat": 1.9}, {"branch": 3, "at": "q = (1/7, 0, 0)", "equivalent_wavevectors": 2, "frequency_cm-1": 16, "speed_km_per_s": 2.7, "lifetime_ps": 17, "percent_of_heat": 1.7}, {"branch": 3, "at": "q = (1/7, 1/13, 0)", "equivalent_wavevectors": 4, "frequency_cm-1": 26, "speed_km_per_s": 3.4, "lifetime_ps": 6.5, "percent_of_heat": 1.6}, {"branch": 2, "at": "q = (0, 1/13, 0)", "equivalent_wavevectors": 2, "frequency_cm-1": 11, "speed_km_per_s": 2.3, "lifetime_ps": 24, "percent_of_heat": 1.4}], "heat_capacity_weighted_anharmonic_linewidth_percent_of_frequency": 4.6, "cubic_forces_at_classical_thermal_displacements_percent_of_harmonic": 27, "four_phonon_percent_of_heat_carrying_phonons_scattering": 15, "tunnelling_percent_of_conductivity": 27}, "structure": {"cell": {"a": 8.462, "b": 5.377, "c": 10.102}, "sites": [["Sr", "4c", 0.0205, 0.25, 0.1793], ["Sr", "4c", 0.1544, 0.25, 0.5745], ["Sn", "4c", 0.2518, 0.25, 0.8941]], "relaxed_in": "r²SCAN", "starting_structure": "a measured one from the Crystallography Open Database"}, "ground_state": {"method": "r²SCAN", "program": "dft", "energy_above_hull_meV_per_atom": 0, "magnetic_order": "none"}, "notes_on_the_results": {"notes": ["The conductivity would be 14% higher without four-phonon scattering, and unchanged in the relaxation-time approximation.", "Our own correction for the longest sound waves, which phono3py's mesh samples poorly, gives 8% of the conductivity.", "Tunnelling isn't calculated again for the mean values without four-phonon scattering, with one isotope of each element and in grains, but is held at 0.16 W/(m K).", "By the fitted force constants, the lowest optical mode at Γ is 47 cm⁻¹, moving the atoms mostly along b, with 55% of its kinetic energy on Sn and 45% on Sr (26% on Sr1 and 19% on Sr2); and the lowest mode of the waves that double the cell, at q = (0, 0, 1/2), is 29 cm⁻¹, moving the atoms mostly along b, with 59% of its kinetic energy on Sr (33% on Sr1 and 26% on Sr2) and 41% on Sn. Under 40 cm⁻¹ the fit can be off by tens of cm⁻¹, and can hide a weak instability.", "At 600 K its phonons are strongly damped. Heat then also shifts their frequencies, which is left out, and can change the value by a third or more.", "A separate calculation of its harmonic spectrum, by frozen waves, found no imaginary mode at its own wavevectors.", "The remaining notes are on the crystal's structure and ground state.", "Learned potentials relaxed some other structures of this formula and put them higher, and DFT didn't calculate them, so one may still be lower.", "At its size, the gap in r²SCAN is typically 20 to 40% too narrow, by our tests, and can be under half the real one."]}, "run_times": {"this_property": ["Drawing of randomly displaced supercells: 2 s on 4 vCPUs (Intel Xeon).", "r²SCAN single point, 120 runs: from 9 s (36 atoms, 6 k-points) to 72 s (60 atoms, 4 k-points) on 16 vCPUs, summing to 39 min.", "r²SCAN single point, 2 runs (36 atoms, 4 k-points): 23 s each on 4 vCPUs (AMD EPYC).", "r²SCAN DFPT permittivity and Born charges with their ground state (12 atoms, 90 k-points, further k-points of its own for the field's response): 91 s on 16 vCPUs (AMD EPYC).", "phono3py and FourPhonon, phonon Boltzmann transport with three-phonon scattering and randomly sampled four-phonon processes, after a fit of force constants to given forces (12 atoms, 637 three-phonon q-points): 2.5 min on 16 vCPUs (Intel Xeon).", "Together these used 12 vCPU-hours."]}}